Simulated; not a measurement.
{"formula": "Na2ZnGeSe4", "space_group": "I-4", "property": "electric field gradients and quadrupole couplings", "method": {"name": "r²SCAN+rVV10", "program": "dft", "known_error": "In our tests on 74 crystals, 83 quadrupole couplings of various elements lay typically 10% from the measured ones, and within 25% four times in five, though small ones can be far off."}, "notes": ["The gradients are for atoms at rest. Vzz is the tensor's principal value of largest size. A coupling is the size of eQVzz/h, for the isotope's tabulated quadrupole moment Q (Stone, IAEA, INDC(NDS)-0833, 2021). A site's number counts its element's sites in the structure's order.", "The remaining notes are on the crystal's structure and ground state.", "The gap in r²SCAN+rVV10 is typically 20 to 30% too narrow, by our tests."], "structure": {"cell": {"a": 6.712, "c": 9.108}, "sites": [["Na", "2a", 0, 0, 0], ["Na", "2c", 0, 0.5, 0.25], ["Zn", "2b", 0, 0, 0.5], ["Ge", "2d", 0, 0.5, 0.75], ["Se", "8g", 0.1896, 0.2647, 0.6177]], "relaxed_in": "r²SCAN+rVV10", "starting_structure": "a calculated one, made by putting other elements into a structure from the Materials Project or the Crystallography Open Database and relaxing it with the learned potential PET-OMat"}, "values": {"sites": {"Na1": {"Vzz_1e21_V_per_m2": 1.17, "asymmetry": 0.0, "Vzz_axis": "along c", "isotope": "23Na", "quadrupole_coupling_size_MHz": 2.95, "highest_NQR_line_MHz": 1.47}, "Na2": {"Vzz_1e21_V_per_m2": 0.88, "asymmetry": 0.0, "Vzz_axis": "along c", "isotope": "23Na", "quadrupole_coupling_size_MHz": 2.22, "highest_NQR_line_MHz": 1.11}, "Zn": {"Vzz_1e21_V_per_m2": 3.64, "asymmetry": 0.0, "isotope": "67Zn", "quadrupole_coupling_size_MHz": 10.7, "highest_NQR_line_MHz": 3.22}, "Ge": {"Vzz_1e21_V_per_m2": 2.75, "asymmetry": 0.0, "isotope": "73Ge", "quadrupole_coupling_size_MHz": 13.0, "highest_NQR_line_MHz": 2.17}, "Se": {"Vzz_1e21_V_per_m2": 32.1, "asymmetry": 0.43}}}, "ground_state": {"method": "r²SCAN+rVV10", "program": "dft", "energy_above_hull_meV_per_atom": 20, "magnetic_order": "none"}, "run_times": {"this_property": ["r²SCAN+rVV10 single point with electric field gradients (8 atoms, 192 k-points): 30 s on 4 vCPUs (Intel Xeon)."]}}